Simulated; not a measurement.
{"formula": "Gd2TiO5", "space_group": "P2_1/c", "property": "effective masses", "method": {"name": "r²SCAN without spin–orbit coupling or phonons, as the bare bands' conductivity masses, averaged over each edge's carriers at 300 K", "program": "The DFT code and BoltzTraP2 26.3.1", "known_error": "We have no test on magnets or on bands as narrow as its electrons' and holes', whose masses depend strongly on the functional, and whose real carriers often hop as small polarons."}, "notes": ["A carrier's mass is the harmonic mean over directions.", "The distance to the next band is the least at one k-point, among the states within 0.1 eV of the edge.", "Spin–orbit coupling on its heavy atoms can change the masses markedly.", "The moments are held in their order, which a real crystal may have lost at 300 K. Another order, even of nearly the same energy, can halve or double a heavy mass.", "Coordinates of k are in the reciprocal axes of the conventional cell.", "The remaining notes are on the crystal's structure and ground state.", "In a wide-gap oxide of Ti, V, Nb, Ta, Mo or W, the gap in r²SCAN is typically 0 to 15% below the measured edge of absorption, by our tests.", "r²SCAN can choose the wrong magnetic order, or give one to a crystal that really has none."], "caution": "Some of these results are doubtful; see the notes after them.", "structure": {"cell": {"a": 9.495, "b": 7.067, "c": 6.916, "beta": 97.53}, "sites": [["Gd", "4e", 0.0316, 0.1194, 0.228], ["Gd", "4e", 0.3489, 0.1442, 0.9716], ["Ti", "4e", 0.2992, 0.6027, 0.9733], ["O", "4e", 0.1035, 0.1198, 0.9134], ["O", "4e", 0.107, 0.6439, 0.9638], ["O", "4e", 0.2803, 0.0711, 0.2722], ["O", "4e", 0.3604, 0.0697, 0.653], ["O", "4e", 0.4042, 0.6815, 0.4821]], "relaxed_in": "r²SCAN", "starting_structure": "a calculated one from the Alexandria database"}, "values": {"electron_mass_mₑ": 3.3, "electron_masses_by_direction_mₑ": {"at 21° from [101]": 2.1, "at 3° from [10−1]": 3.6, "along b": 6.6}, "electron_density_of_states_mass_mₑ": 2.6, "effective_density_of_conduction_states_at_300_K_per_cm3": 1.1e+20, "conduction_bottom_at": "Γ", "distance_to_the_next_conduction_band_of_its_spin_eV": 0.01, "hole_mass_mₑ": 6.4, "hole_masses_by_direction_mₑ": {"at 3° from c": 4.2, "at 3° from the normal to the bc plane": 7.9, "along b": 9.5}, "hole_density_of_states_mass_mₑ": 8.8, "effective_density_of_valence_states_at_300_K_per_cm3": 6.5e+20, "valence_top_at": "zone-boundary point k = (0.5, 0.5, 0)", "distance_to_the_next_valence_band_of_its_spin_eV": 0.0}, "ground_state": {"method": "r²SCAN", "program": "dft", "energy_above_hull_meV_per_atom": 48, "magnetic_order": "antiferromagnetic", "kind_of_order_is_decided_in_this_method": false}, "notes_on_the_results": {"notes": ["The conduction bottom may be gadolinium's empty 4f level, as it chiefly was in 13 of the 29 crystals with Gd and a gap over 4 eV whose edges we analysed. The electrons' masses then depend strongly on where that level falls, and in one repeat a second code's was nearly three times as heavy.", "The remaining notes are on the crystal's structure and ground state.", "The crystal lies 48 meV per atom above another structure of this formula, one from the Materials Project in space group Pnma.", "The magnetic order is undecided, since the lowest states are too close to rank with confidence."]}, "run_times": {"this_property": ["r²SCAN single point with band energies, 8 runs (32 atoms, 90 k-points, spin-polarised): from 2.5 min (bands at 39 k-points) to 4.3 min (bands at 160 k-points) on 16 vCPUs (AMD EPYC), summing to 29 min.", "BoltzTraP2, band interpolation and Boltzmann transport (32 atoms, 36 bands, 450 irreducible k-points): 8 s on 4 vCPUs (AMD EPYC).", "Together these used 7.8 vCPU-hours."]}}